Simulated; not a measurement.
{"material": "La₂Ni₃ on c-BN(001)", "family": "contacts to nitride semiconductors", "design": {"semiconductor": "c-BN", "face": "(001)", "contact": "La2Ni3"}, "name": "La₂Ni₃ on c-BN(001)", "semiconductor": "c-BN", "semiconductor_face": "(001)", "contact": "La2Ni3", "contact_structure": "relaxed from COD 1540869", "contact_space_group": "Cmce", "spin": "none, so any magnetic order is left out", "terminating_element": null, "segregated_element": null, "method": "Periodic cells of alternating semiconductor and contact, each with two interfaces and its own orientation of the contact, which takes the strain. The learned potential PET-MAD chose each cell's endings and arrangement. Our DFT code then relaxed all but the semiconductor's middle in r²SCAN (PAW, 480 eV). A barrier joins r²SCAN's Fermi level to the bulk's HSE06 band edges through the electrostatic potential in that middle, with spin–orbit coupling in the valence edge. It and the interface energy are means of the cell's two interfaces. The interface energy is against the bulk semiconductor and the strained contact, whose strain energy is the learned potential's, at the chemical potentials given, which are in the middle of any range that is left free, and against the pure element for any added atoms. That with no reservoir has each cell at the potentials that favour it least, of those that the two crystals allow. A relaxation has settled once its forces are under 0.12 eV/Å and the next step promises under 0.03 eV, or once they are under 0.35 eV/Å and two steps have gained under 0.03 eV.", "check_against_measurements": {"summary": "This method failed its comparison with measurements on such contacts. Against published electron barriers of 13 contacts on GaN and AlN, it was 1.16 eV off (root mean square), though studies of n-type and p-type layers differ by more than that among themselves. Within one study, the difference between two contacts was 1.00 eV off, which is worse than the 0.42 eV of predicting none. AlGaN₂, BN, most compounds and interface energies are unchecked. That comparison came before the search was made to favour stoichiometric faces, and a rerun of most of its cases was still worse than predicting none. The calculated gaps of GaN and AlN are 3.15 and 5.61 eV, against a measured 3.43 (Liu et al., MRS Proceedings) and 6.02 (Physical Review B 82, 075208, 2010). So these values are this method's, and aren't known to be a real contact's.", "properties": {}}, "notes": ["every interface is clean and at 0 K; the search lets the outer 3 to 4 Å of each crystal mix, which for a reactive metal can take up most or all of the contact, as that may be only 11 Å thick", "the search is short and can miss the lowest arrangement, and the barriers have no image lowering or band bending", "the k-mesh is shifted to leave out the zone's centre, so states at a band's very edge aren't sampled; a negative barrier means that the Fermi level lies in the band, and its size is rough", "VASP supplied the band edges' small steps from the k-mesh to the true extrema, and the spin–orbit shift", "in choosing the cells, any more or less N than a stoichiometric face has was priced at whichever end of the semiconductor's range of chemical potentials favours it least"], "electron_barrier_eV": 4.18, "hole_barrier_eV": 1.6, "hse06_band_gap_eV": 5.78, "interface_energy_J_per_m2": 2.64, "interface_energy_with_no_reservoir_J_per_m2": 2.71, "values_are": "means over the cells", "cells_without_a_result": 0, "barrier_standard_error_eV": 0.19, "barrier_standard_error_is": "from the 0.27 eV by which such a contact's cells usually scatter", "chemical_potentials_against_the_elements_eV": {"B": -1.32, "N": -1.32, "La": -0.34, "Ni": -0.23}, "cells": [{"contact_face": "(001)", "contact_strains_percent": [6.0, 3.0], "area_angstrom2": 26.1, "formula": "B36La10N36Ni13", "electron_barrier_eV": 4.11, "hole_barrier_eV": 1.67, "interface_energy_J_per_m2": 2.59, "rough_electron_barriers_at_the_semiconductors_upper_and_lower_faces_from_the_field_in_its_middle_eV": [4.02, 4.19], "k_mesh": [6, 6, 1], "largest_force_eV_per_angstrom": 0.254, "relaxation_settled": true, "thickest_mixed_layer_angstrom": 0.0, "contact_atoms": 23, "contact_atoms_over_3.6_angstrom_from_the_semiconductors": 17, "structure_from_the_learned_potential": {"lattice_angstrom": [[-5.11, 0.0, 0.0], [-2.555, -5.11, 0.0], [0.003, -2.266, 33.901]], "species": ["Ni", "Ni", "La", "Ni", "La", "B", "B", "N", "N", "N", "N", "B", "B", "B", "B", "N", "N", "N", "N", "B", "B", "B", "B", "N", "N", "N", "N", "B", "B", "B", "B", "N", "N", "N", "N", "B", "B", "B", "B", "N", "N", "N", "N", "B", "B", "B", "B", "N", "N", "N", "N", "B", "B", "B", "B", "N", "N", "N", "N", "B", "B", "B", "B", "N", "N", "N", "N", "B", "B", "B", "B", "N", "N", "N", "N", "B", "B", "La", "La", "Ni", "Ni", "Ni", "La", "Ni", "La", "Ni", "Ni", "La", "Ni", "La", "Ni", "Ni", "La", "Ni", "La"], "cartesian_positions_angstrom": [[-3.827, -2.67, -12.434], [-6.403, -2.67, -12.43], [-5.115, -0.364, -11.383], [-2.559, -1.637, -10.608], [-5.11, -3.726, -9.728], [-3.597, -1.303, -8.875], [-1.518, -1.303, -8.875], [-3.832, -0.058, -8.14], [-1.278, -0.06, -8.14], [-3.846, -2.501, -8.08], [-1.266, -2.503, -8.081], [-5.108, -0.001, -7.272], [-2.554, -2.591, -7.224], [-2.554, -0.004, -7.217], [-5.11, -2.52, -7.196], [-2.555, -3.849, -6.33], [-5.11, -3.831, -6.321], [-2.555, -1.278, -6.294], [-5.11, -1.266, -6.29], [-6.387, -3.838, -5.42], [-3.83, -3.838, -5.419], [-1.276, -1.273, -5.404], [-3.832, -1.274, -5.405], [-1.278, 0.003, -4.507], [-3.832, -2.559, -4.514], [-6.387, -5.108, -4.507], [-1.28, -2.56, -4.514], [-2.554, -5.107, -3.61], [-5.109, -5.108, -3.609], [-5.11, -2.558, -3.614], [-2.555, -2.557, -3.613], [-2.555, -3.832, -2.71], [-5.11, -3.832, -2.71], [-5.11, -1.278, -2.71], [-2.555, -1.278, -2.71], [-3.832, -1.278, -1.807], [-1.278, -1.278, -1.807], [-3.832, -3.832, -1.807], [-6.387, -3.832, -1.807], [-3.832, 0.0, -0.903], [-1.278, 0.0, -0.903], [-3.832, -2.555, -0.903], [-6.387, -2.555, -0.903], [-2.555, -2.555, 0.0], [-5.11, -2.555, 0.0], [0.0, 0.0, 0.0], [-2.555, 0.0, 0.0], [-2.555, -1.278, 0.903], [-5.11, -1.278, 0.903], [-2.555, -3.832, 0.903], [-5.11, -3.832, 0.903], [-6.387, -3.832, 1.807], [-3.832, -3.832, 1.807], [-3.832, -1.278, 1.807], [-1.278, -1.278, 1.807], [-6.387, -2.555, 2.71], [-3.832, -2.555, 2.71], [-3.832, 0.0, 2.71], [-1.278, 0.0, 2.71], [-2.554, -0.001, 3.606], [0.001, -0.007, 3.609], [-2.554, -2.554, 3.617], [-5.109, -2.555, 3.614], [-2.557, -3.85, 4.498], [-5.112, -1.282, 4.506], [-2.557, -1.251, 4.507], [-5.112, -3.845, 4.514], [-3.855, -3.845, 5.42], [-6.367, -3.846, 5.421], [-1.283, -1.264, 5.43], [-3.828, -1.264, 5.43], [-1.328, -2.554, 6.256], [-3.782, -2.555, 6.255], [-1.24, -0.013, 6.36], [-3.871, -0.014, 6.362], [-2.555, -2.784, 7.025], [-2.556, -4.743, 7.061], [-5.108, -2.056, 8.152], [-2.552, -0.098, 8.648], [-2.559, -3.666, 8.784], [-3.866, -2.918, 10.626], [-6.359, -2.914, 10.624], [-5.108, -0.356, 11.555], [-5.111, -3.984, 12.366], [-2.554, -2.374, 13.018], [-3.815, -4.944, 14.166], [-6.408, -4.945, 14.17], [-5.11, -2.405, 15.304], [-2.554, -3.937, 15.991], [-2.552, -0.4, 16.65], [-6.381, -2.959, 17.806], [-3.837, -2.96, 17.81], [-5.106, -0.387, 18.999], [-5.109, -3.913, 19.648], [-2.553, -2.371, 20.278]]}, "structure_relaxed_in_r2scan": {"lattice_angstrom": [[-5.11, 0.0, 0.0], [-2.555, -5.11, 0.0], [-0.015, -2.283, 34.051]], "species": ["Ni", "Ni", "La", "Ni", "La", "B", "B", "N", "N", "N", "N", "B", "B", "B", "B", "N", "N", "N", "N", "B", "B", "B", "B", "N", "N", "N", "N", "B", "B", "B", "B", "N", "N", "N", "N", "B", "B", "B", "B", "N", "N", "N", "N", "B", "B", "B", "B", "N", "N", "N", "N", "B", "B", "B", "B", "N", "N", "N", "N", "B", "B", "B", "B", "N", "N", "N", "N", "B", "B", "B", "B", "N", "N", "N", "N", "B", "B", "La", "La", "Ni", "Ni", "Ni", "La", "Ni", "La", "Ni", "Ni", "La", "Ni", "La", "Ni", "Ni", "La", "Ni", "La"], "cartesian_positions_angstrom": [[-3.787, -2.676, -12.467], [-6.416, -2.672, -12.462], [-5.097, -0.438, -11.41], [-2.553, -1.645, -10.57], [-5.109, -3.742, -9.709], [-3.615, -1.29, -8.862], [-1.499, -1.289, -8.863], [-3.841, -0.056, -8.143], [-1.274, -0.056, -8.143], [-3.847, -2.509, -8.104], [-1.27, -2.51, -8.105], [-5.113, -0.004, -7.266], [-2.558, -2.591, -7.233], [-2.557, -0.002, -7.211], [-5.113, -2.516, -7.196], [-2.557, -3.846, -6.341], [-5.116, -3.83, -6.326], [-2.559, -1.279, -6.302], [-5.112, -1.263, -6.299], [-6.395, -3.833, -5.42], [-3.833, -3.833, -5.426], [-1.28, -1.269, -5.413], [-3.836, -1.281, -5.41], [-1.278, 0.008, -4.512], [-3.834, -2.561, -4.51], [-6.386, -5.11, -4.517], [-1.28, -2.551, -4.518], [-2.553, -5.108, -3.614], [-5.111, -5.107, -3.612], [-5.115, -2.558, -3.613], [-2.555, -2.557, -3.613], [-2.555, -3.832, -2.71], [-5.11, -3.832, -2.71], [-5.11, -1.278, -2.71], [-2.555, -1.278, -2.71], [-3.832, -1.278, -1.807], [-1.278, -1.278, -1.807], [-3.832, -3.832, -1.807], [-6.387, -3.832, -1.807], [-3.832, 0.0, -0.903], [-1.278, 0.0, -0.903], [-3.832, -2.555, -0.903], [-6.387, -2.555, -0.903], [-2.555, -2.555, 0.0], [-5.11, -2.555, 0.0], [0.0, 0.0, 0.0], [-2.555, 0.0, 0.0], [-2.555, -1.278, 0.903], [-5.11, -1.278, 0.903], [-2.555, -3.832, 0.903], [-5.11, -3.832, 0.903], [-6.387, -3.832, 1.807], [-3.832, -3.832, 1.807], [-3.832, -1.278, 1.807], [-1.278, -1.278, 1.807], [-6.387, -2.555, 2.71], [-3.832, -2.555, 2.71], [-3.832, 0.0, 2.71], [-1.278, 0.0, 2.71], [-2.555, -0.009, 3.609], [-0.0, -0.007, 3.61], [-2.555, -2.554, 3.613], [-5.11, -2.554, 3.613], [-2.557, -3.844, 4.503], [-5.112, -1.288, 4.511], [-2.557, -1.261, 4.513], [-5.111, -3.843, 4.524], [-3.855, -3.839, 5.421], [-6.368, -3.839, 5.42], [-1.279, -1.271, 5.422], [-3.835, -1.27, 5.422], [-1.328, -2.547, 6.282], [-3.785, -2.546, 6.283], [-1.238, -0.016, 6.352], [-3.874, -0.016, 6.353], [-2.556, -2.786, 7.027], [-2.556, -4.812, 7.058], [-5.114, -2.219, 8.232], [-2.555, -0.187, 8.491], [-2.556, -3.75, 8.758], [-3.835, -2.982, 10.687], [-6.388, -2.978, 10.69], [-5.102, -0.343, 11.555], [-5.107, -3.946, 12.454], [-2.548, -2.378, 13.074], [-3.795, -4.956, 14.22], [-6.403, -4.96, 14.231], [-5.108, -2.417, 15.398], [-2.552, -3.931, 16.067], [-2.544, -0.351, 16.724], [-6.375, -2.922, 17.892], [-3.846, -2.922, 17.892], [-5.098, -0.331, 19.088], [-5.11, -3.917, 19.754], [-2.556, -2.365, 20.356]]}}, {"contact_face": "(110)", "contact_strains_percent": [-3.3, -5.7], "area_angstrom2": 39.2, "formula": "B48La14N48Ni21", "electron_barrier_eV": 4.26, "hole_barrier_eV": 1.53, "interface_energy_J_per_m2": 2.69, "rough_electron_barriers_at_the_semiconductors_upper_and_lower_faces_from_the_field_in_its_middle_eV": [4.18, 4.33], "k_mesh": [6, 4, 1], "largest_force_eV_per_angstrom": 0.322, "relaxation_settled": true, "thickest_mixed_layer_angstrom": 0.0, "contact_atoms": 35, "contact_atoms_over_3.6_angstrom_from_the_semiconductors": 25, "structure_from_the_learned_potential": {"lattice_angstrom": [[5.11, 0.0, 0.0], [0.0, 7.665, 0.0], [1.898, 0.359, 32.011]], "species": ["Ni", "La", "Ni", "La", "Ni", "Ni", "Ni", "Ni", "La", "La", "B", "B", "B", "N", "N", "N", "N", "N", "N", "B", "B", "B", "B", "B", "B", "N", "N", "N", "N", "N", "N", "B", "B", "B", "B", "B", "B", "N", "N", "N", "N", "N", "N", "B", "B", "B", "B", "B", "B", "N", "N", "N", "N", "N", "N", "B", "B", "B", "B", "B", "B", "N", "N", "N", "N", "N", "N", "B", "B", "B", "B", "B", "B", "N", "N", "N", "N", "N", "N", "B", "B", "B", "B", "B", "B", "N", "N", "N", "N", "N", "N", "B", "B", "B", "B", "B", "B", "N", "N", "N", "N", "N", "N", "B", "B", "B", "La", "La", "Ni", "Ni", "Ni", "La", "Ni", "La", "Ni", "Ni", "La", "Ni", "Ni", "La", "Ni", "La", "Ni", "Ni", "La", "Ni", "La", "Ni", "Ni", "La", "Ni"], "cartesian_positions_angstrom": [[4.899, 2.886, -11.728], [2.497, 1.57, -11.536], [3.437, 6.628, -11.093], [0.966, 5.397, -10.792], [0.037, 0.718, -10.707], [4.684, 2.517, -9.19], [3.859, 0.049, -8.864], [1.306, 7.538, -8.825], [2.142, 2.428, -8.24], [3.877, 5.214, -7.911], [5.113, 0.004, -7.187], [2.574, 7.627, -7.134], [4.884, 2.572, -7.129], [5.106, 1.294, -6.367], [2.571, 3.826, -6.341], [5.1, 3.748, -6.33], [0.001, 6.496, -6.288], [2.579, 6.444, -6.274], [2.543, 1.189, -6.269], [1.312, 3.837, -5.501], [1.289, 6.372, -5.447], [3.789, 3.823, -5.448], [3.795, 1.27, -5.395], [3.841, 6.413, -5.395], [1.293, 1.27, -5.393], [1.276, 5.104, -4.535], [1.282, 2.55, -4.515], [3.841, 5.111, -4.515], [3.821, 2.547, -4.509], [1.269, 0.002, -4.489], [3.841, 0.011, -4.478], [2.551, 0.004, -3.599], [2.549, 2.554, -3.611], [2.555, 5.109, -3.626], [5.114, 0.001, -3.596], [5.112, 2.556, -3.619], [5.115, 5.106, -3.624], [2.555, 1.278, -2.71], [2.555, 3.832, -2.71], [2.555, 6.387, -2.71], [5.11, 1.278, -2.71], [5.11, 3.832, -2.71], [5.11, 6.387, -2.71], [3.832, 6.387, -1.807], [3.832, 1.278, -1.807], [3.832, 3.832, -1.807], [1.278, 6.387, -1.807], [1.278, 1.278, -1.807], [1.278, 3.832, -1.807], [3.832, 7.665, -0.903], [3.832, 2.555, -0.903], [3.832, 5.11, -0.903], [1.278, 7.665, -0.903], [1.278, 2.555, -0.903], [1.278, 5.11, -0.903], [0.0, 5.11, 0.0], [0.0, 0.0, 0.0], [0.0, 2.555, 0.0], [2.555, 5.11, 0.0], [2.555, 0.0, 0.0], [2.555, 2.555, 0.0], [0.0, 6.387, 0.903], [0.0, 1.278, 0.903], [0.0, 3.832, 0.903], [2.555, 6.387, 0.903], [2.555, 1.278, 0.903], [2.555, 3.832, 0.903], [1.278, 3.832, 1.807], [1.278, 6.387, 1.807], [1.278, 1.278, 1.807], [3.832, 3.832, 1.807], [3.832, 6.387, 1.807], [3.832, 1.278, 1.807], [1.278, 5.11, 2.71], [1.278, 7.665, 2.71], [1.278, 2.555, 2.71], [3.832, 5.11, 2.71], [3.832, 7.665, 2.71], [3.832, 2.555, 2.71], [2.556, 2.542, 3.609], [2.556, 5.121, 3.606], [2.556, 0.004, 3.615], [0.001, 2.55, 3.61], [0.001, 5.114, 3.61], [0.001, 0.0, 3.621], [2.553, 3.831, 4.475], [5.108, 3.832, 4.503], [2.556, 6.409, 4.513], [5.111, 6.379, 4.516], [0.002, 1.286, 4.518], [2.557, 1.259, 4.521], [3.828, 3.826, 5.386], [1.278, 3.829, 5.386], [3.833, 6.388, 5.437], [1.282, 6.387, 5.438], [3.849, 1.279, 5.448], [1.269, 1.28, 5.45], [1.33, 5.11, 6.286], [3.769, 5.114, 6.29], [3.786, 2.556, 6.3], [1.324, 2.56, 6.303], [1.232, 7.663, 6.347], [3.903, 7.661, 6.347], [2.556, 2.817, 7.029], [2.546, 4.863, 7.038], [0.014, 7.559, 7.136], [5.087, 3.969, 7.935], [2.591, 0.264, 8.38], [2.536, 3.75, 8.79], [0.219, 7.095, 9.218], [1.379, 5.189, 10.254], [0.103, 1.907, 10.789], [2.685, 3.119, 11.044], [3.724, 5.804, 11.306], [1.228, 7.153, 11.608], [2.495, 1.27, 12.51], [1.206, 4.382, 13.155], [3.807, 3.165, 13.296], [2.285, 6.959, 13.937], [4.786, 0.448, 13.96], [3.534, 5.059, 14.77], [2.26, 1.986, 15.538], [4.797, 3.141, 15.616], [3.31, 6.972, 16.282], [0.719, 5.768, 16.339], [4.553, 1.24, 17.135], [3.308, 4.314, 17.983], [0.692, 3.158, 17.954], [4.293, 6.996, 18.626], [1.778, 0.478, 18.62], [0.537, 5.141, 19.413]]}, "structure_relaxed_in_r2scan": {"lattice_angstrom": [[5.11, 0.0, 0.0], [0.0, 7.665, 0.0], [1.818, 0.225, 32.149]], "species": ["Ni", "La", "Ni", "La", "Ni", "Ni", "Ni", "Ni", "La", "La", "B", "B", "B", "N", "N", "N", "N", "N", "N", "B", "B", "B", "B", "B", "B", "N", "N", "N", "N", "N", "N", "B", "B", "B", "B", "B", "B", "N", "N", "N", "N", "N", "N", "B", "B", "B", "B", "B", "B", "N", "N", "N", "N", "N", "N", "B", "B", "B", "B", "B", "B", "N", "N", "N", "N", "N", "N", "B", "B", "B", "B", "B", "B", "N", "N", "N", "N", "N", "N", "B", "B", "B", "B", "B", "B", "N", "N", "N", "N", "N", "N", "B", "B", "B", "B", "B", "B", "N", "N", "N", "N", "N", "N", "B", "B", "B", "La", "La", "Ni", "Ni", "Ni", "La", "Ni", "La", "Ni", "Ni", "La", "Ni", "Ni", "La", "Ni", "La", "Ni", "Ni", "La", "Ni", "La", "Ni", "Ni", "La", "Ni"], "cartesian_positions_angstrom": [[4.789, 3.033, -11.761], [2.392, 1.703, -11.548], [3.122, 6.782, -11.097], [0.648, 5.539, -10.772], [-0.125, 0.855, -10.739], [4.665, 2.578, -9.197], [3.869, 0.011, -8.876], [1.336, 7.552, -8.933], [2.125, 2.434, -8.199], [3.863, 5.198, -7.876], [5.066, -0.0, -7.198], [2.634, 7.628, -7.134], [4.86, 2.581, -7.118], [5.114, 1.296, -6.39], [2.564, 3.814, -6.348], [5.104, 3.75, -6.337], [0.012, 6.486, -6.317], [2.576, 6.443, -6.297], [2.553, 1.188, -6.288], [1.305, 3.843, -5.489], [1.285, 6.386, -5.45], [3.786, 3.818, -5.441], [3.794, 1.267, -5.385], [3.845, 6.414, -5.396], [1.295, 1.268, -5.399], [1.277, 5.115, -4.543], [1.276, 2.552, -4.528], [3.84, 5.11, -4.526], [3.814, 2.544, -4.519], [1.276, 0.005, -4.5], [3.844, 0.012, -4.48], [2.546, 0.002, -3.598], [2.542, 2.552, -3.61], [2.553, 5.112, -3.628], [5.127, 0.0, -3.599], [5.106, 2.554, -3.62], [5.115, 5.107, -3.628], [2.555, 1.278, -2.71], [2.555, 3.832, -2.71], [2.555, 6.387, -2.71], [5.11, 1.278, -2.71], [5.11, 3.832, -2.71], [5.11, 6.387, -2.71], [3.832, 6.387, -1.807], [3.832, 1.278, -1.807], [3.832, 3.832, -1.807], [1.278, 6.387, -1.807], [1.278, 1.278, -1.807], [1.278, 3.832, -1.807], [3.832, 7.665, -0.903], [3.832, 2.555, -0.903], [3.832, 5.11, -0.903], [1.278, 7.665, -0.903], [1.278, 2.555, -0.903], [1.278, 5.11, -0.903], [0.0, 5.11, 0.0], [0.0, 0.0, 0.0], [0.0, 2.555, 0.0], [2.555, 5.11, 0.0], [2.555, 0.0, 0.0], [2.555, 2.555, 0.0], [0.0, 6.387, 0.903], [0.0, 1.278, 0.903], [0.0, 3.832, 0.903], [2.555, 6.387, 0.903], [2.555, 1.278, 0.903], [2.555, 3.832, 0.903], [1.278, 3.832, 1.807], [1.278, 6.387, 1.807], [1.278, 1.278, 1.807], [3.832, 3.832, 1.807], [3.832, 6.387, 1.807], [3.832, 1.278, 1.807], [1.278, 5.11, 2.71], [1.278, 7.665, 2.71], [1.278, 2.555, 2.71], [3.832, 5.11, 2.71], [3.832, 7.665, 2.71], [3.832, 2.555, 2.71], [2.556, 2.545, 3.609], [2.556, 5.121, 3.607], [2.557, 0.008, 3.61], [0.001, 2.555, 3.613], [0.001, 5.117, 3.604], [0.003, 0.0, 3.613], [2.562, 3.832, 4.476], [5.113, 3.84, 4.518], [2.561, 6.411, 4.516], [5.112, 6.376, 4.508], [0.004, 1.288, 4.516], [2.562, 1.261, 4.523], [3.829, 3.827, 5.381], [1.288, 3.833, 5.381], [3.842, 6.379, 5.43], [1.282, 6.378, 5.424], [3.846, 1.275, 5.439], [1.28, 1.279, 5.435], [1.331, 5.113, 6.297], [3.776, 5.113, 6.3], [3.783, 2.544, 6.315], [1.328, 2.553, 6.312], [1.241, 7.656, 6.336], [3.917, 7.651, 6.344], [2.555, 2.819, 7.016], [2.551, 4.864, 7.032], [0.027, 7.595, 7.133], [5.094, 3.945, 7.924], [2.598, 0.215, 8.289], [2.535, 3.782, 8.778], [0.254, 7.164, 9.231], [1.411, 5.24, 10.283], [0.226, 1.896, 10.732], [2.768, 3.144, 11.044], [3.696, 5.83, 11.296], [1.167, 7.171, 11.678], [2.474, 1.319, 12.533], [1.25, 4.42, 13.182], [3.816, 3.235, 13.304], [2.226, 7.016, 14.019], [4.698, 0.512, 13.959], [3.468, 5.085, 14.831], [2.237, 2.01, 15.63], [4.746, 3.142, 15.654], [3.177, 6.976, 16.367], [0.556, 5.77, 16.38], [4.422, 1.267, 17.2], [3.19, 4.361, 18.112], [0.558, 3.2, 18.029], [4.087, 7.046, 18.705], [1.548, 0.496, 18.728], [0.303, 5.165, 19.55]]}}], "notes_on_the_results": {"notes": ["the search could add or remove atoms at the chemical potentials given, as if from a reservoir, and the interface energy includes what that gained; had the two crystals been their only source, with pure elements left over, the same cells would give 2.71 J/m², or less if those elements reacted in turn"]}, "run_times": ["structure search with the learned potential PET-MAD, 3 runs (95 to 131 atoms): 461 to 1,110 s each on 16 vCPUs (AMD EPYC, Intel Xeon).", "r²SCAN relaxation in our DFT code, 2 runs (95 to 131 atoms): 245 to 322 s each on 16 vCPUs (AMD EPYC).", "r²SCAN single point in our DFT code (95 atoms): 325 s on 16 vCPUs (AMD EPYC).", "r²SCAN single point in our DFT code (131 atoms): 103 s on 16 vCPUs (AMD EPYC)."]}